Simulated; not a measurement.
{"formula": "La4SnP2", "space_group": "Cmcm", "property": "plasma frequency and Fermi velocity", "method": {"name": "r²SCAN+rVV10", "program": "The DFT code and BoltzTraP2 26.3.1", "known_error": "In our tests on 28 metals, its plasma frequencies missed the measured ones by 13% in the median and were mostly too high, most of all in the magnets Fe and FeSn, at 1.7 and 2.6 times the measured."}, "notes": ["BoltzTraP2 interpolated the bands from 258 irreducible k-points. The sums over the Fermi surface are at 300 K, without spin–orbit coupling. The plasma frequency is Drude's, unscreened. All electrons are taken to have one mean free path λ, which isn't calculated. Correlations that make electrons heavier are left out.", "These are the figures of the magnetic order that is given, and can change much with that order."], "values": {"plasma_frequency_eV": 1.84, "rms_fermi_velocity_1e5_m_per_s": 2.79, "resistivity_times_mean_free_path_1e-16_ohm_m2": 43.6, "lowest_plasma_frequency_eV": 0.57, "highest_plasma_frequency_eV": 2.39, "resistivity_times_mean_free_path_along_best_axis_1e-16_ohm_m2": 25.0, "resistivity_times_mean_free_path_along_worst_axis_1e-16_ohm_m2": 340}, "structure": {"cell": {"a": 4.374, "b": 13.873, "c": 14.489}, "sites": [["La", "4a", 0, 0, 0], ["La", "4c", 0, 0.4386, 0.25], ["La", "8f", 0, 0.2689, 0.618], ["Sn", "4c", 0, 0.1082, 0.25], ["P", "8f", 0, 0.3642, 0.0594]], "relaxed_in": "r²SCAN+rVV10", "starting_structure": "a calculated one from the Alexandria database"}, "ground_state": {"method": "r²SCAN+rVV10", "program": "dft", "energy_above_hull_meV_per_atom": 30, "magnetic_order": "antiferromagnetic"}, "notes_on_the_results": {"notes": ["The plasma frequency is 2.39 eV along a, 2.02 along b and 0.57 along c, with a root mean square of 1.84. On their own k-mesh, these sums have 0.52 states per eV and atom at the Fermi level.", "The resistivity times λ is 25.0 × 10⁻¹⁶ Ω m² along a, 38.5 along b and 340 along c, with a harmonic mean of 43.6.", "The remaining notes are on the crystal's structure and ground state.", "Each spin is spread over several atoms or lies between them. The spin density's absolute value adds up to 0.94 μB per formula unit, and the moments within atomic spheres, without their signs, to 0.22. The state that counts as parallel spins has a net moment of 0.87 μB per formula unit. DFT often gives a metal weak moments that the real one lacks, so this one's may not be real."]}, "run_times": {"this_property": ["r²SCAN+rVV10 single point with band energies (14 atoms, 216 k-points, bands at 50 k-points, spin-polarised): 5.7 min on 4 vCPUs (Intel Xeon).", "r²SCAN+rVV10 single point with band energies, 4 runs (14 atoms, 216 k-points, spin-polarised): from 2.9 min (bands at 96 k-points) to 8.4 min (bands at 320 k-points) on 16 vCPUs (Intel Xeon), summing to 23 min.", "BoltzTraP2, band interpolation and Boltzmann transport, 3 runs (14 atoms, 16 bands): from 3 s (50 irreducible k-points) to 4 s (258 irreducible k-points) on 4 vCPUs (AMD EPYC), summing to 11 s.", "Together these used 6.4 vCPU-hours."]}}